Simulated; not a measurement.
{"formula": "Yb2(C2O4)(HPO3)2·4H2O", "space_group": "P-1", "property": "refractive index and optical absorption", "method": {"name": "r²SCAN by independent particles, moved to HSE06's gap, without excitons, local fields, phonons or spin–orbit coupling", "program": "dft", "known_error": "We have no test on compounds of ytterbium, and in our tests on 54 other crystals with direct gaps over 1.2 eV, it missed the refractive index measured below the gap by 3% on average."}, "notes": ["Spin–orbit coupling, which is left out, splits a partly filled f shell, and may change the gap and this spectrum markedly.", "The onsets share the error of HSE06's gap. We have no test on such magnets, and in our tests on 44 magnetic insulators of 3d metals HSE06 missed the measured gap by 0.7 eV on average.", "Coordinates of k are in the reciprocal axes of the conventional cell.", "The remaining notes are on the crystal's structure and ground state.", "r²SCAN binds trivalent Yb too weakly, by about 0.6 eV for each Yb atom beyond its usual error, and divalent YbCl₂ by 0.4, in our tests against measurement. It also puts Yb's filled 4f levels too high, which narrows the gap of a compound of divalent Yb or closes it.", "Beside the open 4f shell of trivalent Ce, Eu or Yb, the gap in r²SCAN usually opens at the 4f levels, and was 4 to 8 times too narrow in our tests on five oxides.", "With spin–orbit coupling a gap in r²SCAN is usually too narrow, so it needn't be nearer the real one than the gap without.", "r²SCAN can choose the wrong magnetic order, or give one to a crystal that really has none."], "caution": "Some of these results are doubtful; see the notes after them.", "structure": {"cell": {"a": 6.391, "b": 6.794, "c": 7.49, "alpha": 110.76, "beta": 94.76, "gamma": 91}, "sites": [["Yb", "2i", 0.1239, 0.2199, 0.4338], ["H", "2i", 0.1695, 0.5164, 0.8153], ["H", "2i", 0.2766, 0.3208, 0.8532], ["H", "2i", 0.3903, 0.7082, 0.2922], ["H", "2i", 0.5481, 0.1549, 0.9346], ["H", "2i", 0.5436, 0.7612, 0.8694], ["C", "2i", 0.0681, 0.9092, -0.0002], ["P", "2i", 0.3317, 0.7438, 0.4757], ["O", "2i", 0.0662, 0.7591, 0.8421], ["O", "2i", 0.1699, 0.9247, 0.1541], ["O", "2i", 0.1788, 0.5634, 0.4651], ["O", "2i", 0.1975, 0.9399, 0.5349], ["O", "2i", 0.2003, 0.3677, 0.7572], ["O", "2i", 0.4242, 0.2152, 0.9952], ["O", "2i", 0.468, 0.2315, 0.3927]], "relaxed_in": "r²SCAN", "starting_structure": "a measured one from the Crystallography Open Database"}, "values": {"refractive_index_at_long_wavelengths": 1.56, "electronic_permittivity": 2.42, "refractive_index_at_589_nm": 1.57, "refractive_index_at_589_nm_by_polarisation": {"at 44° from b": 1.52, "at 46° from b": 1.57, "at 37° from c": 1.61}, "birefringence_at_long_wavelengths": 0.086, "birefringence_at_589_nm": 0.089, "abbe_number": 73, "onset_of_direct_absorption_at_1_per_μm_eV": 4.74, "onset_above_band_gap_eV": 0.07, "onset_of_direct_absorption_at_10_per_μm_eV": 8.66, "direct_absorption_at_589_nm_per_μm": 0, "efficiency_of_an_ideal_solar_cell_0.5_μm_thick_by_direct_absorption_percent": 0.0}, "ground_state": {"method": "r²SCAN", "program": "dft", "energy_above_hull_meV_per_atom": 109, "magnetic_order": "ferromagnetic", "kind_of_order_is_decided_in_this_method": false}, "notes_on_the_results": {"notes": ["The shift to HSE06's gap, of 3.79 eV, is probably set by d or f levels. It would then be false for the other transitions, and this spectrum far from the real one.", "Every transition is moved up by 3.79 eV, which makes the least direct gap 4.69 eV, as in HSE06. That is also its band gap, to within 0.02 eV.", "The transition across r²SCAN's least direct gap, at the zone-boundary point k = (0, 0.5, −0.5), is forbidden or nearly so: its Kane energy 2|p|²/m is under 0.01 eV. No transition at that point up to 3.0 eV higher has a mean Kane energy of 1 eV.", "Some polarisation reaches 1 per μm at 4.69 eV, and at 4.78 eV all of them do, a spread of 0.09 eV. The first polarisation lies at 21° from c and the last at 44° from a, 78° apart.", "Up to 12 eV, the mean ε₂, smoothed, has peaks of 0.38 at 4.9 eV, 0.35 at 5.6 eV and 0.69 at 9.8 eV.", "The shift exceeds the gap that it corrects, so the strength of the absorption near the edge is uncertain. Where that absorption is strong, the index is uncertain too, even at long wavelengths. In a magnet one shift for all transitions is crude, and those within an ion's own shell, which colour many such crystals, are missing. r²SCAN misplaces the f levels of Yb, so the transitions from or to them are unreliable.", "The remaining notes are on the crystal's structure and ground state.", "The magnetic order is undecided, since the lowest states are too close to rank with confidence.", "The gap depends on the order: in r²SCAN and on the same k-points, another state, with opposed spins and no net moment, has a gap that is 0.10 eV wider."]}, "run_times": {"this_property": ["HSE06 single point with band energies (30 atoms, 30 k-points, bands at 8 k-points, spin-polarised): 15 min on 16 vCPUs (AMD EPYC).", "r²SCAN single point with independent-particle optics, 2 runs (30 atoms, 144 k-points, spin-polarised): 3.8 min (1 k-point for the optics, 47 empty bands) and 14 min (84 empty bands) on 16 vCPUs (AMD EPYC).", "Together these used 8.8 vCPU-hours."]}}